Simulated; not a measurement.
{"formula": "CH2CoO3", "space_group": "R-3", "property": "band gap", "method": {"name": "HSE06, without phonons or spin–orbit coupling", "program": "dft", "known_error": "In our tests on 44 magnetic insulators of 3d metals, HSE06 missed the measured gap, mostly an edge of absorption, by 0.7 eV on average, and was usually too wide."}, "notes": ["The least direct gap is taken within one spin.", "Excitations within a partly filled d shell can absorb light far below this gap.", "Coordinates of k are in the reciprocal axes of the conventional cell.", "The remaining notes are on the crystal's structure and ground state.", "r²SCAN+U+rVV10 can choose the wrong magnetic order, or give one to a crystal that really has none."], "caution": "The crystal's structure or ground state is in some doubt; see the notes after the results.", "values": {"band_gap_eV": 4.39, "gap_type": "indirect, but nearly direct", "valence_top_at": "zone-boundary point k = (0.5, 0, 0.5)", "conduction_bottom_at": "zone-boundary point k = (0, 1, 0.5)", "least_direct_gap_eV": 4.41, "least_direct_gap_at": "zone-boundary point k = (0, 1, 0.5)", "sizes_of_the_largest_moments_within_atomic_spheres_μB": {"Co": 2.62}}, "structure": {"cell": {"a": 11.57, "c": 11.535}, "sites": [["Co", "18f", 0.0579, 0.2121, 0.4127], ["H", "18f", 0.0763, 0.8775, 0.8359], ["H", "18f", 0.0643, 0.2518, 0.6401], ["C", "18f", 0.0045, 0.2276, 0.1589], ["O", "18f", 0.0007, 0.298, 0.0787], ["O", "18f", 0.0484, 0.1761, 0.5924], ["O", "18f", 0.0673, 0.4946, 0.903]], "relaxed_in": "r²SCAN+U+rVV10 (U = 2.3 eV on Co)", "starting_structure": "a measured one from the Crystallography Open Database"}, "ground_state": {"method": "r²SCAN+U+rVV10", "program": "dft", "energy_above_hull_meV_per_atom": 87, "band_gap_eV": 3.39, "magnetic_order": "ferrimagnetic", "kind_of_order_is_decided_in_this_method": false}, "notes_on_the_results": {"notes": ["Both edges belong to the minority spin.", "The remaining notes are on the crystal's structure and ground state.", "The lowest calculated mixture of competing phases rests on the fitted energy of Co, with which that metal's compounds are usually off by 0.1 eV for each of its atoms, and seldom by over 0.3. Alloys and other metal-rich compounds of Co are left out in r²SCAN+U+rVV10, and one of them might lower the mixture.", "The magnetic order is undecided, since the lowest states are too close to rank with confidence."]}, "run_times": {"this_property": ["HSE06 single point with band energies (42 atoms, 3×3×3 k-mesh, bands at 7 k-points, spin-polarised): 1.9 min on 32 vCPUs (AMD EPYC)."]}}